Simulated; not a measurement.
{"formula": "LaBiSe3", "space_group": "P2_1/m", "property": "band gap under pressure", "method": {"name": "r²SCAN+rVV10, from cells of slightly less and more volume with the shape and atoms relaxed, at 0 K", "program": "dft", "known_error": "In our tests of r²SCAN on nine mostly stiff crystals without moments, the gap's dE/d ln V was on average 1.0 eV from the measured one and its dE/dP 7 meV per GPa, though a soft crystal's error per GPa can be many times that."}, "notes": ["The remaining notes are on the crystal's structure and ground state.", "Without spin–orbit coupling, the gap in r²SCAN+rVV10 of a compound of Pb, Bi or Po can be far wider than the real one, as it is in PbTe and Bi₂Te₃.", "With spin–orbit coupling a gap in r²SCAN+rVV10 is usually too narrow, so it needn't be nearer the real one than the gap without."], "caution": "Some of these results are doubtful; see the notes after them.", "values": {"gap_slope_with_pressure_meV_per_GPa": null, "gap_slope_with_log_volume_eV": null, "least_direct_gap_slope_with_log_volume_eV": -1.18, "hydrostatic_bulk_modulus_GPa": 54.1}, "structure": {"cell": {"a": 8.231, "b": 4.204, "c": 8.463, "beta": 93.28}, "sites": [["La", "2e", 0.1234, 0.25, 0.2831], ["Bi", "2e", 0.6529, 0.25, 0.1642], ["Se", "2e", 0.1173, 0.25, 0.899], ["Se", "2e", 0.611, 0.25, 0.821], ["Se", "2e", 0.8148, 0.25, 0.4718]], "relaxed_in": "r²SCAN+rVV10", "starting_structure": "a calculated one from the Alexandria database"}, "ground_state": {"method": "r²SCAN+rVV10", "program": "dft", "energy_above_hull_meV_per_atom": 43, "band_gap_eV": 1.23, "band_gap_with_spin_orbit_eV": 0.6, "magnetic_order": "none"}, "notes_on_the_results": {"notes": ["With 2% less and more volume (steps of 0.02 in ln V), and the shape and atoms relaxed, the pressure changes by +1.15 and −1.01 GPa, which is a bulk modulus of 54.1 GPa. Each 1% of volume changes a by 0.44%, b by 0.28% and c by 0.26%, and the angles too.", "The r²SCAN+rVV10 gap changes by −6 meV when squeezed and by −49 meV when stretched. Those make no single slope, as the bottom of the conduction bands moves to another k-point when squeezed. The squeezed side alone gives a dE/d ln V of 0.31 eV and the stretched side −2.47, and neither counts as a result.", "The least direct gap changes by +23 meV when squeezed and by −24 meV when stretched, so its dE/d ln V is −1.18 eV and its dE/dP is 21.9 meV per GPa.", "Spin–orbit coupling more than halves the gap in r²SCAN+rVV10, so these values, which leave it out, may be far off.", "The remaining notes are on the crystal's structure and ground state.", "Another structure of this formula, one from Alexandria in space group Pnma, lies 22 meV per atom below the crystal."]}, "run_times": {"this_property": ["r²SCAN+rVV10 relaxation in a fixed cell, 7 runs (10 atoms, 144 k-points): from 11 s (4 steps) to 48 s (6 steps) on 16 vCPUs, summing to 3.3 min.", "r²SCAN+rVV10 single point with band energies, 3 runs (10 atoms, 36 k-points): from 8 s to 13 s (both of those: bands at 46 k-points) on 16 vCPUs (Intel Xeon), summing to 34 s.", "Together these used 62 vCPU-minutes."]}}